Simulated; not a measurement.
{"formula": "RhIr7", "space_group": "Fm-3m", "property": "Bader charges", "method": {"name": "r²SCAN, with Bader's analysis of the density", "program": "our DFT code", "known_error": "In our tests on over 100 crystals, our DFT code's and VASP's mean charges of an element differed by 0.01 e in the median, and by about 0.3 e at most, in perchlorates, where our DFT code's match a calculation with all the electrons."}, "notes": ["A Bader charge is not an oxidation state: in a salt it's usually smaller, and in an alloy it also counts how the atoms share the space.", "Our own script averages the atoms' charges, and gives any maximum of the density on a bond between two like atoms of a non-metal or metalloid to those atoms.", "Electrons between the atoms, as in an electride, count as an atom's unless the density has a maximum there.", "The values leave out spin–orbit coupling."], "structure": {"cell": {"a": 7.678}, "sites": [["Rh", "4a", 0, 0, 0], ["Ir", "4b", 0.5, 0.5, 0.5], ["Ir", "24d", 0, 0.25, 0.25]], "relaxed_in": "r²SCAN", "starting_structure": "a calculated one from the Alexandria database"}, "values": {"mean_charges_e": {"Rh": 0.17, "Ir": -0.02}, "mean_basin_volumes_Å3": {"Rh": 12.7, "Ir": 14.4}}, "ground_state": {"method": "r²SCAN", "program": "our DFT code", "energy_above_hull_meV_per_atom": 3, "magnetic_order": "none"}, "run_times": {"this_property": ["Our DFT code, r²SCAN single point with Bader charges (8 atoms, 9×9×9 k-mesh): 12 s on 4 vCPUs (AMD EPYC)."]}}